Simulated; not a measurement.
{"formula": "MoCrGa", "space_group": "I4mm", "property": "plasma frequency and Fermi velocity", "method": {"name": "r²SCAN", "program": "The DFT code and BoltzTraP2 26.3.1", "known_error": "In our tests on 28 metals, its plasma frequencies missed the measured ones by 13% in the median and were mostly too high, most of all in the magnets Fe and FeSn, at 1.7 and 2.6 times the measured."}, "notes": ["BoltzTraP2 interpolated the bands from 234 irreducible k-points. The sums over the Fermi surface are at 300 K, without spin–orbit coupling. The plasma frequency is Drude's, unscreened. All electrons are taken to have one mean free path λ, which isn't calculated. Correlations that make electrons heavier are left out.", "These are the figures of the magnetic order that is given, and can change much with that order.", "The remaining notes are on the crystal's structure and ground state.", "r²SCAN puts the magnetic metals Cr, Fe and Co too low in energy beside many of their compounds, so one that has been made can seem unstable, most of all where that element is among its competing phases.", "r²SCAN can give a metal moments that are too large, or that the real one lacks, and can choose the wrong order."], "structure": {"cell": {"a": 3.145, "c": 8.64}, "sites": [["Mo", "2a", 0, 0, 0], ["Cr", "2a", 0, 0, 0.35], ["Ga", "2a", 0, 0, 0.6787]], "relaxed_in": "r²SCAN", "starting_structure": "a calculated one from the Alexandria database"}, "values": {"plasma_frequency_eV": 2.03, "rms_fermi_velocity_1e5_m_per_s": 2.71, "resistivity_times_mean_free_path_1e-16_ohm_m2": 37.8, "lowest_plasma_frequency_eV": 1.5, "highest_plasma_frequency_eV": 2.25, "resistivity_times_mean_free_path_along_best_axis_1e-16_ohm_m2": 33.2, "resistivity_times_mean_free_path_along_worst_axis_1e-16_ohm_m2": 52.2}, "ground_state": {"method": "r²SCAN", "program": "dft", "energy_above_hull_meV_per_atom": 142, "magnetic_order": "antiferromagnetic"}, "notes_on_the_results": {"notes": ["The plasma frequency is 2.25 eV in the ab plane and 1.50 along c, with a root mean square of 2.03. On their own k-mesh, these sums have 0.31 states per eV and atom at the Fermi level.", "The resistivity times λ is 33.2 × 10⁻¹⁶ Ω m² in the ab plane and 52.2 along c, with a harmonic mean of 37.8."]}, "run_times": {"this_property": ["r²SCAN single point with band energies (6 atoms, 968 k-points, bands at 98 k-points, spin-polarised): 36 s on 4 vCPUs (Intel Xeon).", "r²SCAN single point with band energies, 2 runs (6 atoms, 968 k-points, spin-polarised): 8 s (bands at 234 k-points) and 23 s (bands at 320 k-points) on 16 vCPUs.", "BoltzTraP2, band interpolation and Boltzmann transport, 2 runs (6 atoms, 8 bands): 5 s (98 irreducible k-points) and 5 s (234 irreducible k-points) on 4 vCPUs (AMD EPYC).", "Together these used 11 vCPU-minutes."]}}